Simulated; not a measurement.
{"formula": "Li2BaPu2O7", "space_group": "I4/mmm", "property": "magnetic ground state among collinear orders", "method": {"name": "r²SCAN", "program": "dft", "known_error": "On compounds of Ce, Yb and the actinides in our tests, it told rightly whether a magnet has a net moment or is an antiferromagnet in 29 of 41, and gave moments to 30 of 43 that have no magnetic order."}, "notes": ["The moments are spins alone, and a site's is that within a sphere whose radius is about 0.4 of its atom's shortest bond.", "A label such as O2 counts that element's sites, in the structure's order.", "The values with spin–orbit coupling rest on a further run, with no atom moved and the spins started along c. All the others leave it out. A small change in an actinide's spin doesn't show that the coupling matters little.", "A partly filled 5f shell has several states in r²SCAN, and a calculation can end in one that is up to 0.1 eV per atom above the lowest, with another gap and another ranking of the magnetic orders.", "The moments on plutonium are the spins alone, without the orbital moment, which opposes the spin and is usually as large or larger. The real moments on plutonium, and their order, may be quite different, or they may vanish.", "r²SCAN puts the filled 5f levels of plutonium too high and the empty ones too low, so the real gap may be much wider than r²SCAN's, as it was by 1.5 to 2 eV in our tests of three dioxides."], "caution": "Some of these results are doubtful; see the notes after them.", "values": {"magnetic_order": "antiferromagnetic", "kind_of_order_is_decided_in_this_method": true, "net_moment_μB_per_formula_unit": 0.0, "site_moments_μB": {"Pu": [2.62, -2.62], "O2": [0.06, -0.06], "O3": [0.03, -0.03]}, "with_spin_orbit": {"sizes_of_spin_moments_μB": {"Pu": 2.42}}, "without_it_on_the_same_k_points": {"sizes_of_spin_moments_μB": {"Pu": 2.62}}, "list_of_orders_from_another_structure_or_filling": [{"order": "spins opposed in 2/5 of the Pu–Pu pairs at 4.30 Å and half at 5.57 Å", "energy_meV_per_magnetic_atom": -202}, {"order": "spins opposed in 3/5 of the Pu–Pu pairs at 4.30 Å and half at 5.57 Å", "energy_meV_per_magnetic_atom": -137}, {"order": "spins opposed in all of the Pu–Pu pairs at 4.30 Å and half at 5.57 Å", "energy_meV_per_magnetic_atom": -120}, {"order": "spins opposed in 4/5 of the Pu–Pu pairs at 4.30 Å and half at 5.57 Å", "energy_meV_per_magnetic_atom": -113}, {"order": "the ground state's order (spins opposed in 1/5 of the Pu–Pu pairs at 4.30 Å and all at 5.57 Å)", "energy_meV_per_magnetic_atom": -2.0}, {"order": "parallel spins", "energy_meV_per_magnetic_atom": 0}]}, "structure": {"cell": {"a": 4.292, "c": 18.186}, "sites": [["Li", "4d", 0, 0.5, 0.25], ["Ba", "2a", 0, 0, 0], ["Pu", "4e", 0, 0, 0.3806], ["O", "2b", 0, 0, 0.5], ["O", "4e", 0, 0, 0.2711], ["O", "8g", 0, 0.5, 0.11]], "relaxed_in": "r²SCAN", "starting_structure": "a calculated one from the Alexandria database"}, "ground_state": {"method": "r²SCAN", "program": "dft", "energy_above_hull_meV_per_atom": 78}, "notes_on_the_results": {"notes": ["By their coarse meshes of k-points, the list's energies can be several meV off.", "Spins are parallel out to 4.29 Å, and opposed in all of the Pu–Pu pairs at 4.34 Å and in all at 5.64 Å. The spins form alternating (001) layers, 4.3 to 4.8 Å apart. The pairs that O bridges at over 140° are Pu–O–Pu at 4.29 Å (171°), all parallel; and Pu–O–Pu at 4.34 Å (180°), all opposed.", "This is the lowest state found from 13 collinear starts. The list's distances and energies, per Pu, are from rougher runs with fewer k-points, on the structure to which parallel spins first relaxed. With the two compared states relaxed and with the full k-points, this state lies 10.4 meV per Pu below parallel spins. The order that is lowest in the list ends 3.4 meV per Pu above this one. The list leaves out further states, from −4.5 up. In the list, the states at −2.0 and 0 are metals.", "Parallel spins gain 204 meV per Pu on leaving the crystal's symmetry, under which the electrons share a degenerate level's orbitals equally. That comes from filling some of those orbitals rather than others, together with the distortion, and mostly from the filling if the atoms hardly move. The comparison of the orders allows for it.", "Spin–orbit coupling, which the search of orders leaves out, splits an f shell's levels by itself, so the real crystal may gain nothing by distorting.", "A distortion to a lower symmetry strains the crystal by up to 0.2% and shifts atoms by up to 0.06 Å, which is averaged out in the structure that is given.", "The list is from before parallel spins gained 204 meV per Pu, so its differences hold much of that gain, and aren't couplings of the spins."]}}